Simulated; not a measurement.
{"formula": "HfZn2", "space_group": "Fd-3m", "property": "sound speeds, the Debye temperature, and rough estimates of the thermal conductivity", "method": {"name": "Christoffel's equation for sound, starting from the crystal as relaxed in LAK", "program": "VASP 6.6.1", "run_in": "LAK", "by_quantity": ["Debye temperature, longitudinal speed of sound, transverse speed of sound: LAK, from the elastic constants"], "in_general": "The elastic constants, from strained cells in the ground state's own method, give the speeds and the Debye temperature. Cahill's model gives the conductivity of a glass, and Slack's formula a rough one for the crystal, with no scattering calculated and the anharmonicity guessed from Poisson's ratio. In our test on 51 measured crystals, with r²SCAN's elastic constants, Slack's was typically off by a factor of 2.6, either way. The ground state's own program gives the stresses. Our own scripts fit the elastic constants to them, and apply the published formulas."}, "values": {"longitudinal_sound_speed_of_a_polycrystal_in_km/s": 4.63, "shear_sound_speed_of_a_polycrystal_in_km/s": 2.74, "Debye_mean_of_the_sound_speeds_in_km/s": 3.03, "highest_sound_speed_in_any_direction_in_km/s": 4.69, "lowest_sound_speed_in_any_direction_in_km/s": 2.64, "acoustic_impedance_of_a_polycrystal_in_MRayl": 47.0, "Debye_temperature_from_the_elastic_constants_in_K": 352, "least_lattice_thermal_conductivity_at_300_K_by_Cahill's_model_in_W/(m_K)": 0.79, "lattice_thermal_conductivity_at_300_K_by_Slack's_formula_in_W/(m_K)": null}, "structure": {"origin_choice": 2, "cell": {"a": 7.399}, "sites": [["Hf", "8a", 0.125, 0.125, 0.125], ["Zn", "16d", 0.5, 0.5, 0.5]], "relaxed_in": "LAK", "starting_structure": "a measured one from the Crystallography Open Database"}, "notes_on_the_results": {"notes": ["Sound, from the elastic constants by VASP's LAK: in a polycrystal 4.63 km/s lengthwise and 2.74 in shear, from a bulk modulus of 116 GPa, a shear modulus of 76.2 GPa and a density of 10.14 g/cm³. Its acoustic impedance is 47.0 MRayl.", "The three waves' speeds in km/s are 4.56, 2.81 and 2.81 along a. Over all directions they range from 2.64 to 4.69.", "Debye temperature: 352 K, from a mean speed of 3.03 km/s, which is over the single crystal's directions and weights the slowest waves most.", "Cahill's model gives 0.79 W/(m K) at 300 K for the conductivity that its lattice would have as a glass, which is roughly the least that it could have.", "In LAK it is a metal, whose electrons carry and scatter heat, so Slack's estimate is left out."]}, "run_times": {"this_calculation": ["The learned potential PET-OMat, finite-difference Hessian to precondition DFT's relaxation, 3 runs (6 atoms): 1 to 15 s each on 4 vCPUs (AMD EPYC), summing to 31 s.", "VASP, LAK relaxation in a fixed cell for the elastic constants, 2 runs (6 atoms, 13×13×13 k-mesh, spin-polarised): 20 min (2 steps) and 53 min (6 steps) on 32 vCPUs (AMD EPYC).", "VASP, LAK relaxation in a fixed cell for the elastic constants (6 atoms, 13×13×13 k-mesh, spin-polarised, 1 step): 7.2 min on 16 vCPUs (AMD EPYC).", "Together these used 41 vCPU-hours."]}}